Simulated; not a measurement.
{"formula": "Mg3Bi2", "space_group": "P-3m1", "property": "point defect", "of": {"defect": "Bi vacancy"}, "method": {"name": "DD-RSH-CAM supercell at one k-point, with the atoms held where r²SCAN+rVV10 left them after a search in PBEsol, and corrected for its size", "program": "VASP 6.6.1, with our DFT code for the band gap and the permittivities, and pydefect 0.10.1 for the correction", "known_error": "Seven anion vacancies' levels were 0.2 eV from measured ones on average."}, "notes": ["Those differ slightly, which adds to the error of any difference between the runs, and can by itself fail a check.", "Charges from +3 to +1 were calculated, in a supercell of 50 atoms whose images lie 10.9 Å apart. There, at one mean-value k-point, away from Γ, VASP relaxed five defect structures with PBEsol, and then, with r²SCAN+rVV10, the best at each charge that the defect held. A relaxation stops, often at its first step in the second functional, once it is predicted to gain under 4 meV more in the first or 8 meV in the second, and that gain is counted. One that runs out of steps may have up to 50 meV left. The size correction (after Kumagai and Oba) uses a static permittivity of 27 to 31 by axis, from our DFT code's perturbation theory with r²SCAN. That functional gives this crystal a direct gap of only 0.47 eV, so the permittivity is a rough one, from a coarse k-mesh that avoids the points of high symmetry.", "A shallow level's depth isn't the hybrid's own, since the model takes its mass and permittivity from the study in r²SCAN.", "The remaining notes are on the crystal's structure and ground state.", "Without spin–orbit coupling, the gap in r²SCAN+rVV10 of a compound of Pb, Bi or Po can be far wider than the real one, as it is in PbTe and Bi₂Te₃.", "With spin–orbit coupling a gap in r²SCAN+rVV10 is usually too narrow, so it needn't be nearer the real one than the gap without."], "caution": "Some of these results are doubtful; see the notes after them.", "values": {"host_band_gap_eV": 0.18, "stable_charges": [1, 0], "further_charges_may_be_stable": true, "transition_levels": [{"charges": "+1/0", "above_valence_band_eV": 0.18, "below_conduction_band_eV": 0.0, "kind": "shallow donor"}]}, "structure": {"cell": {"a": 4.647, "c": 7.373}, "sites": [["Mg", "1a", 0, 0, 0], ["Mg", "2d", "1/3", "2/3", 0.3711], ["Bi", "2d", "1/3", "2/3", 0.7773]], "relaxed_in": "r²SCAN+rVV10", "starting_structure": "a calculated one from the Materials Project"}, "ground_state": {"method": "r²SCAN+rVV10", "program": "our DFT code", "energy_above_hull_meV_per_atom": 0, "magnetic_order": "none"}, "notes_on_the_results": {"notes": ["VASP then ran DD-RSH-CAM on one of the defect's structures and on the perfect cell, with the atoms held. Those are the states that were stable in r²SCAN or might become so, and the hybrid hasn't tested any other charge. The valence-band top is the perfect cell's highest level, moved by r²SCAN's step from its k-point to the true top, and the gap of 0.2 eV is DD-RSH-CAM's by our DFT code. Spin–orbit coupling is left out, and may narrow that gap by up to about 1 eV. DD-RSH-CAM's share of exact exchange falls from 100% at short range to 7% at long range, which is the inverse of the crystal's electronic permittivity, and is half way between at 0.4 Å.", "As the Fermi level rises through the gap, the defect's charge goes from +1 to 0. (+1/0) is shallow: no supercell had that charge, and a hydrogen-like model with a calculated band mass of 0.18 free-electron masses binds it by under 0.01 eV. No negative state was found to be stable in the gap.", "Counting from the valence-band top, the study from r²SCAN+rVV10's energies, in HSE06's gap of 0.2 eV, has (+1/0) shallow, under 0.01 eV from the conduction-band bottom by a hydrogen-like model.", "At a charge of +1, its 7 nearest Mg (at first 2.90 to 3.15 Å away) move by up to 0.4 Å outwards and 0.5 Å inwards.", "No run was made at a charge of 0, so a deeper state there isn't ruled out. No run was made at a negative charge, since the search stops where PBEsol shows no level of the defect's own for more electrons, so such a state isn't ruled out.", "The remaining notes are on the crystal's structure and ground state.", "Spin–orbit coupling takes the ground state's density of states at the Fermi level from 0.00 to 0.03 per eV per atom."]}, "run_times": {"this_property": ["Our DFT code, r²SCAN DFPT permittivity and Born charges with their ground state (5 atoms, 320 k-points, further k-points of its own for the field's response): 42 s on 16 vCPUs (AMD EPYC).", "Our DFT code, RPA@r²SCAN dielectric matrix at one q-point with its ground state (5 atoms, 9 k-points, 1,238 empty bands, 150 eV screening cutoff): 15 s on 16 vCPUs (Intel Xeon).", "Our DFT code, DD-RSH-CAM single point (5 atoms, 144 k-points): 26 s on 16 vCPUs (Intel Xeon).", "Our DFT code, DD-RSH-CAM's screened stand-in single point with band energies, 2 runs (5 atoms, 144 k-points): 35 s (bands at 2 k-points) and 94 s (bands at 4 k-points) on 16 vCPUs (Intel Xeon).", "Our DFT code, r²SCAN single point, 2 runs (5 atoms): 4 s (75 k-points) and 11 s (320 k-points) on 4 vCPUs (Intel Xeon).", "Our DFT code, r²SCAN single point with band energies, 4 runs (5 atoms, 240 k-points): from 4 s (bands at 4 k-points) to 10 s (bands at 118 k-points) on 4 vCPUs, summing to 24 s.", "Our DFT code, HSE06 single point with band energies, 4 runs (5 atoms, 144 k-points): from 16 s (bands at 2 k-points) to 49 s (bands at 4 k-points) on 16 vCPUs, summing to 2.3 min.", "Our DFT code, r²SCAN single point with band energies (5 atoms, 196 k-points, bands at 4 k-points): 6 s on 4 vCPUs (Intel Xeon).", "Our DFT code, r²SCAN DFPT permittivity and Born charges with their ground state (5 atoms, 75 k-points): 2.3 min on 4 vCPUs (Intel Xeon).", "Our DFT code, r²SCAN DFPT Γ-point phonons with their ground state (5 atoms, 75 k-points): 4.1 min on 4 vCPUs (Intel Xeon).", "pydefect, finite-size charge corrections, 7 runs: 2 to 3 s each on 4 vCPUs (AMD EPYC), summing to 16 s.", "Its runs, timed or not, include those on the perfect crystal, and the semilocal search for the defect's structures."]}}